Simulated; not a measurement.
{"formula": "LiTcO4·3H2O", "space_group": "P6_3mc", "property": "piezoelectric response", "method": {"name": "r²SCAN+rVV10, from the Berry phases and stresses of strained cells, the Born charges and the vibrations at Γ, at 0 K, with the response to a field in r²SCAN", "program": "dft", "known_error": "In our tests of r²SCAN on three crystals like wurtzite, d₃₃ was 2 to 20% from the measured one, and a soft crystal's coefficients, or those whose electrons' and atoms' parts largely cancel, can be much further off."}, "notes": ["The H nuclei's zero-point motion is left out, and can change the response greatly where a hydrogen bond is short or a group of atoms turns easily.", "The coefficients are the independent ones of one domain, in Voigt's notation, with x along a and y in the plane of a and b. e is for a held strain, and d for a free crystal. Both change sign in the inverted crystal.", "The remaining notes are on the crystal's structure and ground state.", "The gap in r²SCAN+rVV10 is typically 20 to 30% too narrow, by our tests."], "caution": "Some of these results are doubtful; see the notes after them.", "values": {"largest_longitudinal_e_C_per_m2": 0.04, "largest_longitudinal_d_pC_per_N": 0.8, "largest_shear_d_pC_per_N": 1.5, "size_of_hydrostatic_d_pC_per_N": 1.6, "largest_longitudinal_g_mV_m_per_N": 17.5, "largest_thickness_coupling_k2_percent": 0.1, "largest_shear_thickness_coupling_k2_percent": 0.1, "largest_clamped_film_e31f_C_per_m2": 0.04, "largest_harvesting_figure_GPa": 0.03, "e_C_per_m2": {"e15": -0.02, "e31": 0.05, "e33": 0.04}, "d_pC_per_N": {"d15": -1.5, "d31": 0.4, "d33": 0.8}, "elastic_constants_GPa": {"C11": 72.2, "C12": 28.1, "C13": 11.2, "C33": 34.1, "C44": 13.3}}, "structure": {"cell": {"a": 7.782, "c": 5.3}, "sites": [["Li", "2a", 0, 0, 0], ["Tc", "2b", "1/3", "2/3", 0.2021], ["O", "2b", "1/3", "2/3", 0.8808], ["O", "6c", 0.1216, 0.8784, 0.7498], ["O", "6c", 0.454, 0.546, 0.3062], ["H", "12d", 0.0667, 0.3314, 0.7543]], "relaxed_in": "r²SCAN+rVV10", "starting_structure": "a calculated one from the Materials Project"}, "ground_state": {"method": "r²SCAN+rVV10", "program": "dft", "energy_above_hull_meV_per_atom": 0, "magnetic_order": "none"}, "notes_on_the_results": {"notes": ["The longitudinal e is largest in size along c, at +0.04 C/m². Of that, +0.27 comes from the electrons with the atoms held, and −0.23 from the atoms' shifts, to which the vibration at 913 cm⁻¹ (81% O and 19% Tc, by kinetic energy) gives −0.31.", "A plate's most nearly longitudinal thickness vibration has a coupling k² of up to 0.1%, with the plate's normal along c. Along it, the static permittivity with the cell held is 5.2, and the stiffness against stretching is 34 GPa. A shear thickness vibration's k² is up to 0.1%, with the normal along any direction normal to c. Its motion is along (x, y, z) = (0.00, 0.00, 1.00) if the normal lies along x, with an e of 0.02 C/m² in size and a stiffness at zero field of 13.3 GPa. The static permittivity along that normal is 5.6.", "In a film that its substrate holds in the plane, the transverse coefficient e₃₁,f, which is the charge on its faces for a stretch in the plane, is up to 0.04 C/m² in size, with the film's normal along any direction 32° from c. The harvesting figure e₃₁,f²/ε is under 0.1 GPa.", "In size, the largest longitudinal d is 0.8 pC/N, along c. The largest voltage coefficient g of a plate with electrodes on its faces, which is d over the free crystal's permittivity, both along its normal, is 17.5 mV m/N, along c. The largest shear coefficient of any cut is 1.5 pC/N in size, with the field along any direction normal to c, and the shear in a plane that contains the field. The hydrostatic coefficient, which is the polarisation that an equal pressure on all sides gives, is 1.6 pC/N in size. For a field along the polar axis, in whichever sense gives the larger result, the least of the three principal strain coefficients is 0.4 pC/N. That is no further from zero than its error of 0.8 pC/N, so its sign isn't settled.", "No total e here reaches 0.1 C/m², and two programs' values can differ by 0.02 C/m², so e and the figures that follow from it are rough."]}, "run_times": {"this_property": ["r²SCAN+rVV10 finite-difference Γ-point phonons with their ground state (30 atoms, 45 k-points): 86 s on 16 vCPUs (AMD EPYC).", "r²SCAN DFPT permittivity and Born charges with their ground state (30 atoms, 45 k-points, further k-points of its own for the field's response): 12 s on 16 vCPUs (AMD EPYC).", "r²SCAN+rVV10 single point with Berry-phase polarisation, 3 runs (30 atoms, 80 k-points): 16 s each on 4 vCPUs (AMD EPYC), summing to 48 s.", "r²SCAN+rVV10 single point with Berry-phase polarisation, 2 runs (30 atoms, 80 k-points): 10 s each on 16 vCPUs (AMD EPYC).", "Together these used 35 vCPU-minutes."]}}